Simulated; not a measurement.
{"formula": "Nb2O2(Se2O5)(SeO3)2", "space_group": "Pc", "property": "band gap under pressure", "method": {"name": "r²SCAN, from cells of slightly less and more volume with the shape and atoms relaxed, at 0 K", "program": "dft", "known_error": "In our tests of r²SCAN on nine mostly stiff crystals without moments, the gap's dE/d ln V was on average 1.0 eV from the measured one and its dE/dP 7 meV per GPa, though a soft crystal's error per GPa can be many times that."}, "notes": ["The remaining notes are on the crystal's structure and ground state.", "The gap in r²SCAN is typically 20 to 30% too narrow, by our tests."], "caution": "Some of these results are doubtful; see the notes after them.", "structure": {"cell": {"a": 11.461, "b": 6.724, "c": 7.59, "beta": 108.95}, "sites": [["Nb", "2a", 0, 0.0043, 0], ["Nb", "2a", 0.3496, 0.4932, 0.8893], ["Se", "2a", 0.0126, 0.4442, 0.7393], ["Se", "2a", 0.336, 0.0567, 0.1524], ["Se", "2a", 0.6613, 0.4824, 0.4333], ["Se", "2a", 0.6739, 0.0709, 0.7794], ["O", "2a", 0.0034, 0.0781, 0.2282], ["O", "2a", 0.011, 0.2871, 0.5592], ["O", "2a", 0.168, 0.4784, 0.8323], ["O", "2a", 0.1828, 0.0144, 0.0538], ["O", "2a", 0.3327, 0.2156, 0.3279], ["O", "2a", 0.3552, 0.4212, 0.6647], ["O", "2a", 0.3595, 0.2133, 0.9899], ["O", "2a", 0.5305, 0.4727, 0.5034], ["O", "2a", 0.5879, 0.0995, 0.3288], ["O", "2a", 0.6775, 0.246, 0.964], ["O", "2a", 0.7669, 0.4157, 0.626], ["O", "2a", 0.8205, 0.0212, 0.3891], ["O", "2a", 0.9921, 0.287, 0.9028]], "relaxed_in": "r²SCAN", "starting_structure": "a calculated one from the Materials Project"}, "values": {"gap_slope_with_pressure_meV_per_GPa": -15.3, "gap_slope_with_log_volume_eV": 0.53, "least_direct_gap_slope_with_log_volume_eV": 0.38, "hydrostatic_bulk_modulus_GPa": 34.8}, "ground_state": {"method": "r²SCAN", "program": "dft", "energy_above_hull_meV_per_atom": 0, "band_gap_eV": 2.82, "magnetic_order": "none"}, "notes_on_the_results": {"notes": ["With 2% less and more volume (steps of 0.02 in ln V), and the shape and atoms relaxed, the pressure changes by +0.76 and −0.63 GPa, which is a bulk modulus of 34.8 GPa. Each 1% of volume changes a by 0.23%, b by 0.48% and c by 0.22%, and the angles too.", "The r²SCAN gap changes by −10 meV when squeezed and by +12 meV when stretched, so dE/d ln V is 0.53 eV and dE/dP is −15.3 meV per GPa.", "The least direct gap changes by −6 meV when squeezed and by +9 meV when stretched, so its dE/d ln V is 0.38 eV and its dE/dP is −11.0 meV per GPa.", "A slope of under 1 eV in the volume is within the method's error, so even its sign is unsure."]}, "run_times": {"this_property": ["r²SCAN relaxation in a fixed cell, 9 runs (38 atoms, 72 k-points): from 68 s (4 steps) to 2.3 min (7 steps) on 16 vCPUs (AMD EPYC), summing to 15 min.", "r²SCAN single point with band energies, 3 runs (38 atoms, 18 k-points, bands at 43 k-points): 26 to 40 s each on 16 vCPUs (AMD EPYC), summing to 1.7 min.", "Together these used 4.5 vCPU-hours."]}}